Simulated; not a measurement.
{"material": "CuPd(110) on GeO₂(110) (rutile structure)", "family": "metal films on oxides and halides", "design": {"metal": "CuPd(110)", "substrate": "r-GeO2(110)"}, "interface": "CuPd(110) on GeO₂(110) (rutile structure)", "metal_structure": "caesium chloride", "model": "A clean film on a clean face, at 0 K. It is strained to a common cell with at least six of its atoms to a layer, and never to a smaller one or a multiple of that, even where the two lattices match, so it usually meets the face at many different sites. The work of adhesion is the work to part them, or twice the metal's surface energy if that is less. The contact angle follows from it by the Young–Dupré equation.", "method": "r²SCAN+rVV10 with PAW at 450 eV, in the DFT code. The learned potential PET-MAD searched for the face's reconstruction and the film's placing, and DFT relaxed the lowest that it found, with the ceramic's lower half held and the film's outer layers rigid. There is no dipole correction. The ceramic's surface energy is the mean for slabs of six and of seven layers, which give 1.44 and 1.45 J/m², by r²SCAN+rVV10, with its own PAW datasets and a smooth cutoff centred on 540 eV. Those two had every atom free, 0.05 eV of smearing and a dipole correction. Each material's crystal, the ceramic's surface energy, the metal's and an insulator's band edges were calculated once beforehand, and aren't among this design's timed runs. The crystals and edges are from the DFT code, and a surface energy whose method isn't given above is from the DFT code.", "check_against_measurements": {"summary": "The work of adhesion was compared with published wetting, mostly read at second hand (Harding 1970, Ogino 1973, Li 1992, Gladkikh 2015, and others). Nearly all is of liquid drops, whose works were divided by 0.78, the median ratio of the liquids' measured tensions to the calculated surface energies. On 46 pairs, changes were 0.73 J/m² off, against 0.84 for predicting none, but changes of substrate alone were no better than predicting none, and Fe, Co and Ni on silica came out about 1 J/m² too low. So the least change is supported only for a change of metal. A single contact angle, fitted to all pairs, does better, at 0.60. Pairs that reacted in the laboratory were left out, though some are allowed here, such as Ti on MgO. The angle was not scored, and the height and the barrier are unchecked. Three pairs that were found later, on Y₂O₃ and BaTiO₃, were missed by 0.4 to 0.6 J/m², and leave those figures nearly as they are. Only 16 of the listed crystals were compared, so the rest are unchecked, as are films of Sb, Bi and compounds.", "properties": {"work of adhesion": {"bar": "missed, with an error in a change of 0.73 J/m² where at most 0.45 was allowed, and 73% of signs right where 80% were needed", "least_change_taken_as_resolved": "0.8 J/m²"}}, "failed": {"a work of adhesion's change between two substrates": "an error in a change of 0.68 J/m², against a bar of 0.45 and 0.60 for predicting no change"}}, "known_limit": "The work to part is the strained film's, while the metal's surface energy is the unstrained one. The contact angle, the cap on the work of adhesion and any interface energy therefore mix the two, and may be biased where the strain changes the film's area by over 5%, as it does in this cell. The size of that bias wasn't calculated.", "warnings": ["The film is perfectly ordered, and none of its elements is let gather at a face. Its contact angle is only formal."], "caution": "Some of these results are doubtful; see the notes after them.", "work_of_adhesion_J_per_m2": 1.37, "work_to_part_J_per_m2": 1.37, "work_to_part_before_sides_relax_J_per_m2": 2.6, "work_to_part_by_PET_MAD_J_per_m2": 0.9, "given_back_as_sides_relax_J_per_m2": {"film": 0.07, "ceramic": 1.17}, "contact_angle_degrees": 107, "metal_surface_energy_J_per_m2": 1.95, "ceramic_surface_energy_mean_of_both_faces_J_per_m2": 1.44, "first_layer_above_highest_ceramic_atom_angstrom": 1.81, "first_layer_to_nearest_ceramic_atom": {"Cu–O": {"least_angstrom": 1.93, "mean_angstrom": 2.58, "film_atoms": 4, "film_atoms_near_the_least": 2, "near_means_within_angstrom": 0.35}, "Cu–Ge": {"least_angstrom": 3.12, "mean_angstrom": 3.14, "film_atoms": 4, "film_atoms_near_the_least": 4, "near_means_within_angstrom": 0.35}, "Pd–O": {"least_angstrom": 2.36, "mean_angstrom": 2.63, "film_atoms": 4, "film_atoms_near_the_least": 2, "near_means_within_angstrom": 0.35}, "Pd–Ge": {"least_angstrom": 2.56, "mean_angstrom": 3.01, "film_atoms": 4, "film_atoms_near_the_least": 2, "near_means_within_angstrom": 0.35}}, "in_the_top_angstrom_of_a_cell_of_the_bare_face": "1 O", "area_angstrom2": 53.5, "film_principal_strains": [0.0484, 0.0259], "angle_as_laid_between_film_shortest_in_plane_bond_and_face_shortest_repeat_degrees": 35.9, "k_mesh": [4, 3, 1], "electron_barrier_with_HSE06_edges_eV": 1.2, "ceramic_HSE06_gap_on_its_mesh_eV": 3.82, "barrier_range_over_the_middle_atoms_eV": 2.75, "barrier_definition": "The bulk's HSE06 conduction edge, lined up on the electrostatic potential at the slab's middle atoms, less the slab's r²SCAN+rVV10 Fermi level. The range is the span of those atoms' line-ups. That span is between single sites of a thin, relaxed slab, and isn't the mean's error. In 173 test designs the innermost atoms alone moved the mean by at most about 0.25 eV.", "bulk_HSE06_and_r2SCAN_edges_seconds_on_16_CPUs": 10, "crystals": ["CuPd is indexed in Pm-3m, with a = 2.966 Å, as DFT relaxed it. It started from the Crystallography Open Database's entry 9008813, which PET-MAD relaxed first."], "structure_relaxed_by_PET_MAD": {"cell_angstrom": [[-6.219, 0.0, 0.0], [0.0, -8.606, 0.0], [0.0, 0.0, 27.756]], "elements": ["O", "O", "O", "Ge", "Ge", "Ge", "O", "O", "O", "O", "O", "O", "Ge", "Ge", "Ge", "O", "O", "O", "O", "O", "O", "Ge", "Ge", "Ge", "O", "O", "O", "O", "O", "O", "Ge", "Ge", "Ge", "O", "O", "O", "O", "O", "O", "Ge", "Ge", "Ge", "O", "O", "O", "O", "O", "O", "Ge", "Ge", "Ge", "O", "O", "O", "Pd", "Pd", "Pd", "Pd", "Cu", "Cu", "Cu", "Cu", "Pd", "Pd", "Pd", "Pd", "Cu", "Cu", "Cu", "Cu", "Pd", "Pd", "Pd", "Pd", "Cu", "Cu", "Cu", "Cu", "Pd", "Pd", "Pd", "Pd", "Cu", "Cu", "Cu", "Cu"], "positions_angstrom": [[-3.109, -5.738, 5.5], [-3.109, -2.87, 5.5], [-3.109, -0.001, 5.5], [-3.109, -4.304, 6.576], [-3.109, -1.435, 6.576], [-3.109, -7.172, 6.576], [-5.066, -4.303, 6.584], [-5.066, -1.435, 6.584], [-5.066, -7.172, 6.584], [-1.152, -4.303, 6.583], [-1.152, -1.435, 6.583], [-1.152, -7.172, 6.583], [-6.219, -5.738, 6.834], [-6.219, -2.869, 6.834], [-6.219, -0.0, 6.834], [-3.11, -5.738, 7.942], [-3.11, -2.869, 7.942], [-3.11, -0.0, 7.942], [0.0, -5.737, 8.642], [0.0, -2.869, 8.642], [0.0, -0.0, 8.642], [0.0, -4.303, 9.844], [0.0, -1.434, 9.844], [0.0, -7.172, 9.844], [-1.901, -4.303, 9.844], [-1.901, -1.434, 9.844], [-1.901, -7.172, 9.844], [-4.318, -4.303, 9.844], [-4.318, -1.434, 9.844], [-4.318, -7.172, 9.844], [-3.11, -5.737, 9.844], [-3.11, -2.869, 9.844], [-3.11, 0.0, 9.844], [-6.219, -5.761, 11.054], [-6.218, -2.868, 11.0], [-6.219, 0.024, 11.054], [-3.107, -5.749, 11.804], [-3.107, -2.867, 11.803], [-3.107, 0.014, 11.806], [-3.106, -4.3, 13.037], [-3.106, -1.436, 13.038], [-3.107, -7.17, 13.074], [-5.037, -4.329, 13.164], [-5.036, -1.403, 13.166], [-5.055, -7.17, 13.153], [-1.176, -4.331, 13.17], [-1.176, -1.403, 13.17], [-1.158, -7.17, 13.159], [-6.217, -5.696, 12.846], [-6.212, -2.868, 13.811], [-6.216, -0.039, 12.846], [-3.108, -5.734, 14.252], [-3.106, -2.868, 14.255], [-3.107, -0.001, 14.254], [-7.628, -7.17, 16.135], [-7.663, -11.475, 15.975], [-4.783, -7.169, 16.137], [-4.748, -11.475, 15.973], [-6.205, -9.328, 16.146], [-6.206, -5.014, 16.149], [-9.318, -9.199, 16.105], [-9.316, -5.139, 16.104], [-7.786, -9.335, 18.138], [-7.789, -5.001, 18.139], [-4.623, -9.335, 18.14], [-4.62, -5.0, 18.14], [-6.204, -7.167, 18.18], [-6.202, -11.471, 18.069], [-9.313, -7.169, 18.085], [-9.314, -11.468, 18.0], [-7.757, -7.167, 20.158], [-7.757, -11.47, 20.158], [-4.648, -7.167, 20.158], [-4.648, -11.47, 20.158], [-6.202, -9.318, 20.158], [-6.202, -5.015, 20.158], [-9.312, -9.318, 20.158], [-9.312, -5.015, 20.158], [-7.757, -9.318, 22.255], [-7.757, -5.015, 22.255], [-4.648, -9.318, 22.255], [-4.648, -5.015, 22.255], [-6.202, -7.167, 22.256], [-6.202, -11.47, 22.256], [-9.312, -7.167, 22.256], [-9.312, -11.47, 22.256]]}, "structure_relaxed_by_DFT": {"cell_angstrom": [[-6.219, 0.0, 0.0], [0.0, -8.606, 0.0], [0.0, 0.0, 27.756]], "elements": ["O", "O", "O", "Ge", "Ge", "Ge", "O", "O", "O", "O", "O", "O", "Ge", "Ge", "Ge", "O", "O", "O", "O", "O", "O", "Ge", "Ge", "Ge", "O", "O", "O", "O", "O", "O", "Ge", "Ge", "Ge", "O", "O", "O", "O", "O", "O", "Ge", "Ge", "Ge", "O", "O", "O", "O", "O", "O", "Ge", "Ge", "Ge", "O", "O", "O", "Pd", "Pd", "Pd", "Pd", "Cu", "Cu", "Cu", "Cu", "Pd", "Pd", "Pd", "Pd", "Cu", "Cu", "Cu", "Cu", "Pd", "Pd", "Pd", "Pd", "Cu", "Cu", "Cu", "Cu", "Pd", "Pd", "Pd", "Pd", "Cu", "Cu", "Cu", "Cu"], "positions_angstrom": [[-3.109, -5.738, 5.5], [-3.109, -2.87, 5.5], [-3.109, -0.001, 5.5], [-3.109, -4.304, 6.576], [-3.109, -1.435, 6.576], [-3.109, -7.172, 6.576], [-5.066, -4.303, 6.584], [-5.066, -1.435, 6.584], [-5.066, -7.172, 6.584], [-1.152, -4.303, 6.583], [-1.152, -1.435, 6.583], [-1.152, -7.172, 6.583], [-6.219, -5.738, 6.834], [-6.219, -2.869, 6.834], [-6.219, -0.0, 6.834], [-3.11, -5.738, 7.942], [-3.11, -2.869, 7.942], [-3.11, -0.0, 7.942], [0.0, -5.737, 8.642], [0.0, -2.869, 8.642], [0.0, -0.0, 8.642], [0.0, -4.303, 9.844], [0.0, -1.434, 9.844], [0.0, -7.172, 9.844], [-1.901, -4.303, 9.844], [-1.901, -1.434, 9.844], [-1.901, -7.172, 9.844], [-4.318, -4.303, 9.844], [-4.318, -1.434, 9.844], [-4.318, -7.172, 9.844], [-3.11, -5.737, 9.844], [-3.11, -2.869, 9.844], [-3.11, 0.0, 9.844], [-6.219, -5.758, 11.045], [-6.219, -2.869, 10.997], [-6.219, 0.02, 11.044], [-3.109, -5.751, 11.778], [-3.109, -2.869, 11.778], [-3.109, 0.012, 11.778], [-3.108, -4.301, 13.012], [-3.108, -1.439, 13.012], [-3.109, -7.173, 13.04], [-5.035, -4.335, 13.135], [-5.035, -1.404, 13.134], [-5.053, -7.172, 13.112], [-1.183, -4.335, 13.134], [-1.183, -1.404, 13.134], [-1.165, -7.172, 13.112], [-6.219, -5.7, 12.843], [-6.217, -2.869, 13.804], [-6.219, -0.039, 12.843], [-3.109, -5.739, 14.212], [-3.108, -2.87, 14.217], [-3.109, -0.0, 14.211], [-7.617, -7.17, 16.046], [-7.669, -11.473, 15.919], [-4.797, -7.17, 16.048], [-4.749, -11.473, 15.919], [-6.208, -9.335, 16.08], [-6.208, -5.005, 16.08], [-9.315, -9.178, 16.052], [-9.314, -5.163, 16.051], [-7.791, -9.333, 18.05], [-7.791, -5.004, 18.05], [-4.623, -9.332, 18.05], [-4.623, -5.004, 18.05], [-6.207, -7.168, 18.087], [-6.207, -11.471, 17.99], [-9.316, -7.168, 17.985], [-9.317, -11.471, 17.934], [-7.761, -7.168, 20.043], [-7.761, -11.47, 20.043], [-4.651, -7.168, 20.043], [-4.651, -11.47, 20.043], [-6.206, -9.319, 20.043], [-6.206, -5.016, 20.043], [-9.316, -9.319, 20.043], [-9.316, -5.016, 20.043], [-7.761, -9.319, 22.14], [-7.761, -5.016, 22.14], [-4.651, -9.319, 22.14], [-4.651, -5.016, 22.14], [-6.206, -7.168, 22.14], [-6.206, -11.47, 22.14], [-9.316, -7.168, 22.14], [-9.316, -11.47, 22.14]]}, "notes_on_the_results": {"warnings": ["The film lies on a thinner slab than the surface energy is for, and wasn't tried on a thicker one."]}, "run_times": ["search of a film's placings with PET-MAD (86 atoms): 90 s on 16 vCPUs (AMD EPYC).", "r²SCAN+rVV10 relaxation of a slab, 5 runs (32 to 86 atoms): 38 to 1,340 s each on 16 vCPUs (Intel Xeon).", "r²SCAN+rVV10 levels of a slab (86 atoms): 57 s on 16 vCPUs (AMD EPYC)."]}